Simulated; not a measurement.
{"formula": "Sr6CaZr(BO3)6", "space_group": "R-3", "property": "vacancy", "of": {"defect": "B vacancy", "charge": 0}, "method": {"name": "r²SCAN supercell, relaxed in a fixed cell", "program": "dft", "known_error": "In 25 pure metals the vacancy's energy was 0.3 eV from the measured one on average and up to 1.1 eV off, and five vacancies other than O's in compounds with a gap were 0.2 to 1.1 eV too low; no alloy or metallic compound was checked, and of magnetic compounds only two oxides, whose O vacancies were 0.3 and 0.9 eV too high."}, "notes": ["It is in a supercell of 128 atoms that repeats every 12.3 Å.", "In the compound the chemical potential of B is at most its element's, and wherever it is lower, the vacancy costs less by as much.", "Only the neutral defect was calculated, though in a crystal with a gap a charged one may cost less.", "The remaining notes are on the crystal's structure and ground state.", "The gap in r²SCAN is typically 20 to 30% too narrow, by our tests."], "caution": "Some of these results are doubtful; see the notes after them.", "values": {"formation_energy_with_its_atom_put_in_its_element_eV": 8.6, "the_same_with_no_atom_moved_eV": 10.85, "element_as": "α-rhombohedral B (space group R-3m)", "change_of_net_moment_muB": 1.0}, "structure": {"cell": {"a": 12.298, "c": 9.349}, "sites": [["Sr", "18f", 0.0365, 0.4664, 0.3133], ["Ca", "3a", 0, 0, 0], ["Zr", "3b", 0, 0, 0.5], ["B", "18f", 0.0598, 0.1968, 0.2371], ["O", "18f", 0.006, 0.264, 0.1906], ["O", "18f", 0.0353, 0.8673, 0.1531], ["O", "18f", 0.0449, 0.1601, 0.3819]], "relaxed_in": "r²SCAN", "starting_structure": "a calculated one from the Materials Cloud three-dimensional crystals database, as copied in the data set Massive Atomic Diversity"}, "ground_state": {"method": "r²SCAN", "program": "dft", "energy_above_hull_meV_per_atom": 0, "magnetic_order": "none"}, "notes_on_the_results": {"notes": ["Relaxing moves the nearest atoms: 3 O by between 0.24 Å inwards and 0.23 Å outwards. That counts only the distance from the site, and the whole move is up to 0.68 Å. The distances that shorten by 0.4 Å or more, to under 3.6 Å, are 1 O–O from 2.41 to 1.33 Å, 1 Ca–O from 3.67 to 3.24 Å, 1 O–Sr from 4.10 to 3.53 Å and 2 O–O from 3.47 to 3.05 Å.", "The crystal's gap in r²SCAN is 4.86 eV, and the vacancy leaves 1.0 electrons in it, about 0.5 eV above the valence band, and 1.0 empty states in it, about 1.6 eV above the valence band. Further filled levels lie up to about 0.1 eV above the valence band.", "Many real oxides, nitrides and halides trap a hole on one or two anions beside a cation's vacancy, and a functional without exact exchange tends to spread it. So such a vacancy's empty levels may lie much deeper in the gap, and nothing here shows that it is a shallow acceptor.", "A learned potential (PET-OMat) gave DFT its first guess, and found no other low minimum by pushing the atoms around this vacancy. From the undistorted crystal, DFT reached the same energy. Six further starting structures for DFT had a new bond between two of the vacancy's anions, or one anion moved into the empty site. Those gave no clearly lower form. Also relaxed: the same site from a starting structure with bonded anions, 0.82 eV higher (its largest move is O's 0.60 Å, its shortest new contact is O–O at 1.44 Å and its highest filled level lies about 0.4 eV above the valence band); the same site from a starting structure with bonded anions, 1.07 eV higher (its largest move is O's 0.90 Å, its shortest new contact is O–O at 1.44 Å and its highest filled level lies about 0.6 eV above the valence band)."]}, "run_times": {"this_property": ["The learned potential PET-OMat, relaxations of a supercell with a vacancy (127 atoms, 1 defect position): 3.8 min on 16 vCPUs (AMD EPYC).", "r²SCAN relaxation in a fixed cell, 17 runs (4 k-points): from 41 s (128 atoms, 6 steps) to 3.0 min (127 atoms, spin-polarised, 10 steps) on 16 vCPUs (AMD EPYC), summing to 27 min.", "r²SCAN single point, 17 runs: from 8 s (32 atoms, 4×4×4 k-mesh) to 3.2 min (127 atoms, 16 k-points, spin-polarised) on 16 vCPUs (AMD EPYC), summing to 16 min.", "r²SCAN single point (32 atoms, 16 k-points): 12 s on 4 vCPUs (AMD EPYC).", "Together these used 12 vCPU-hours.", "Its runs, timed or not, include those on the perfect crystal, but not any shared ones behind its element's energy."]}}